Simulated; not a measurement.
{"formula": "La3RuAu2", "space_group": "Cmmm", "property": "Mössbauer parameters", "of": {"nucleus": "197Au"}, "method": {"name": "r²SCAN", "program": "dft", "known_error": "Those of linear gold(I) were 11 to 38% too small, and those of square-planar gold(III) up to 1.9 mm/s off, most of all where the measured one is near zero."}, "notes": ["Spin–orbit coupling is left out, which can move the gradients at and beside Au. In our tests it moved some heavy elements' by next to nothing, and Bi's in Bi₂Se₃ by over half.", "Where the asymmetry is near 1, the signs and Vzz's axis say little.", "The line was fitted to shifts from −1.47 to +2.45 mm/s, so one outside that range may be further off."], "caution": "Some of these results are doubtful; see the notes after them.", "structure": {"cell": {"a": 5.276, "b": 15.472, "c": 7.461}, "sites": [["La", "4k", 0, 0, 0.2354], ["La", "8n", 0, 0.3263, 0.2349], ["Ru", "4i", 0, 0.1814, 0], ["Au", "2b", 0.5, 0, 0], ["Au", "2c", 0.5, 0, 0.5], ["Au", "4j", 0, 0.1594, 0.5]], "relaxed_in": "r²SCAN", "starting_structure": "a calculated one from the Alexandria database"}, "values": {"sites": {"Au1": {"isomer_shift_mm_per_s": null, "quadrupole_splitting_mm_per_s": -0.39, "Vzz_1e21_V_per_m2": -3.51, "asymmetry": 0.53, "Vzz_axis": "along b"}, "Au2": {"isomer_shift_mm_per_s": null, "quadrupole_splitting_mm_per_s": 0.36, "Vzz_1e21_V_per_m2": 2.98, "asymmetry": 0.97}, "Au3": {"isomer_shift_mm_per_s": null, "quadrupole_splitting_mm_per_s": 0.15}}}, "ground_state": {"method": "r²SCAN", "program": "dft", "energy_above_hull_meV_per_atom": 73, "magnetic_order": "none"}, "notes_on_the_results": {"notes": ["The parameters are for atoms at rest. Velocities are for the γ ray of 77.3 keV. The splitting has the sign of eQVzz, for the ground level's tabulated quadrupole moment Q of +547 mb (Stone, IAEA, INDC(NDS)-0833, 2021). A site's number counts its element's sites in the structure's order.", "At Au1 the isomer shift comes out as +7.36 mm/s.", "At Au1, a coarser mesh of k-points changes the quadrupole splitting by 0.04 mm/s.", "At Au2 the isomer shift comes out as +6.58 mm/s.", "At Au2, a coarser mesh of k-points changes the quadrupole splitting by 0.03 mm/s.", "At Au2 the asymmetry is so near 1 that the quadrupole splitting and Vzz have no sign.", "At Au3 the isomer shift comes out as +7.16 mm/s.", "At Au3, a coarser mesh of k-points changes the quadrupole splitting by 0.04 mm/s.", "So its gradient, in 10²¹ V/m², isn't given as a value: Vzz = +1.37 along b and η = 0.01.", "By Löwdin's projections in the DFT code, Au1's d orbitals hold 9.59 electrons, and dxy + dx²−y² − (dxz + dyz)/2 − dz² is −0.01, with z along the axis of Vzz; Au2's d orbitals hold 9.63 electrons, and dxy + dx²−y² − (dxz + dyz)/2 − dz² is +0.01, with z along the axis of Vzz; Au3's d orbitals hold 9.61 electrons, and dxy + dx²−y² − (dxz + dyz)/2 − dz² is +0.01, with z along the axis of Vzz. These counts move charge from anions to cations, so they compare only between sites with like neighbours, and to about 0.03 electron. A positive imbalance makes Vzz more positive, but uneven p orbitals, which aren't counted, often outweigh it.", "The isomer shift is against a source in Pt, from the density at the nucleus by a straight line that is fitted to the measured shifts of 12 sites. It misses those by nearly a fifth of their range, so the shift isn't given as a value."]}, "run_times": {"this_property": ["r²SCAN single point with electric field gradients (12 atoms, 648 k-points): 1.8 min on 4 vCPUs (Intel Xeon).", "r²SCAN single point with electric field gradients on a coarser k-mesh as a check (12 atoms, 320 k-points): 35 s on 4 vCPUs (Intel Xeon).", "r²SCAN single point (12 atoms, 320 k-points): 21 s on 16 vCPUs (AMD EPYC).", "Together these used 15 vCPU-minutes."]}}